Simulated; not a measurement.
{"formula": "NaFe2Cl6", "space_group": "C2", "property": "magnetic ordering temperature, exchange couplings and magnons", "method": {"name": "r²SCAN+U+rVV10 (U = 2.5 eV on Fe) fit to collinear orders' energies, with a classical Monte Carlo", "program": "The DFT code and UppASD 6.0.2", "known_error": "On oxides and fluorides with a U it was mostly too low, and came within a quarter of the measured ordering temperature for 7 of 9 in our first test but only 1 of 11 in a second, where it gave 0.1 to 2 times the measured one, and it was far too high for a ferromagnetic iodide."}, "notes": ["These values belong to the calculated collinear order, which may well not be the real one, and another order would have others.", "The couplings are from the energies of collinear orders, with the relaxed crystal held. 23 runs were made, in cells of up to 36 atoms. The k-meshes have 12 to 24 points.", "The magnons are from linear spin-wave theory without anisotropy.", "The Curie–Weiss temperature is much rougher than an ordering temperature, and can have the wrong sign where couplings compete.", "A coupling's neighbours are the number of such pairs that an atom of its first site has, on average.", "With a U the couplings and magnons may still be too strong. Classical spins order too low, which can hide that in the temperature.", "An element's sites are numbered as they come in the structure.", "The remaining notes are on the crystal's structure and ground state.", "In our tests on five chlorides and bromides, the gap in r²SCAN with a U was up to 1.5 eV too narrow.", "r²SCAN+U+rVV10 can choose the wrong magnetic order, or give one to a crystal that really has none.", "With a U, an order of the d orbitals can distort a crystal far more than it really does."], "caution": "The crystal's structure or ground state is in some doubt; see the notes after the results.", "structure": {"cell": {"a": 12.719, "b": 11.504, "c": 6.485, "beta": 100.41}, "sites": [["Na", "2a", 0, 0, 0], ["Na", "2b", 0, 0.2057, 0.5], ["Fe", "4c", 0.1943, 0.5188, 0.5404], ["Fe", "4c", 0.2032, 0.6983, 0.031], ["Cl", "4c", 0.1172, 0.1849, 0.8862], ["Cl", "4c", 0.1168, 0.8413, 0.8436], ["Cl", "4c", 0.1295, 0.019, 0.3956], ["Cl", "4c", 0.1321, 0.3655, 0.3616], ["Cl", "4c", 0.1336, 0.6762, 0.3531], ["Cl", "4c", 0.1356, 0.5221, 0.8465]], "relaxed_in": "r²SCAN+U+rVV10 (U = 2.5 eV on Fe)", "starting_structure": "a calculated one from the Alexandria database"}, "values": {"neel_temperature_K": 18, "mean_field_temperature_K": 64, "curie_weiss_temperature_K": -68, "model_keeps_the_order": true, "magnon_bandwidth_meV": 7.6, "fastest_magnon_speed_km_per_s": 2.7, "slowest_magnon_speed_km_per_s": 1.1, "mean_spins_with_what_they_induce_μB": {"Fe1": 5.0, "Fe2": 4.0}, "chief_couplings": [{"pair": "Fe1–Fe2", "distance_Å": 3.78, "neighbours": 1, "spins": "opposed", "J_meV": -4.5}, {"pair": "Fe1–Fe2", "distance_Å": 3.92, "neighbours": 1, "spins": "opposed", "J_meV": -11.4}, {"pair": "Fe1–Fe2", "distance_Å": 4.66, "neighbours": 1, "spins": "parallel", "J_meV": -0.06}, {"pair": "Fe1–Fe2", "distance_Å": 5.55, "neighbours": 1, "spins": "parallel", "J_meV": 0.23}, {"pair": "Fe1–Fe2", "distance_Å": 6.07, "neighbours": 1, "spins": "parallel", "J_meV": -0.16}, {"pair": "Fe1–Fe2", "distance_Å": 6.53, "neighbours": 1, "spins": "parallel", "J_meV": -0.34}, {"pair": "Fe1–Fe2", "distance_Å": 7.49, "neighbours": 1, "spins": "opposed", "J_meV": -0.22}, {"pair": "Fe1–Fe2", "distance_Å": 7.63, "neighbours": 1, "spins": "opposed", "J_meV": -0.3}, {"pair": "Fe1–Fe1", "distance_Å": 4.88, "neighbours": 1, "spins": "opposed", "J_meV": -1.2}, {"pair": "Fe1–Fe1", "distance_Å": 6.49, "neighbours": 2, "spins": "parallel", "J_meV": -0.25}, {"pair": "Fe2–Fe2", "distance_Å": 5.11, "neighbours": 1, "spins": "opposed", "J_meV": -0.11}, {"pair": "Fe2–Fe2", "distance_Å": 5.9, "neighbours": 2, "spins": "opposed", "J_meV": 0.04}, {"pair": "Fe2–Fe2", "distance_Å": 7.63, "neighbours": 1, "spins": "opposed", "J_meV": -0.19}]}, "ground_state": {"method": "r²SCAN+U+rVV10", "program": "dft", "energy_above_hull_meV_per_atom": 71, "magnetic_order": "antiferromagnetic", "kind_of_order_is_decided_in_this_method": false}, "notes_on_the_results": {"notes": ["They are fitted to E = −Σ J e·e over pairs of unit vectors, so a positive J favours parallel spins. There are 15 couplings, out to 7.6 Å, which take in those of longer bonds. Of the couplings, 2 are too small to tell from none, and taken as none. The fit misses the energies by 0.03 meV per spin, where those energies span 17 meV per spin.", "All of one atom's couplings add up to: Fe1 +16.8, Fe2 +16.3 meV. In such a sum each counts as positive where it favours this order. In the model, parallel spins lie 17 meV per spin above this order, with the structure held.", "In the model this order is stable against every small turn, so no spiral, canting or other order lies lower.", "With the same couplings, quantum spins that all had one S would have mean-field and Curie–Weiss temperatures (S + 1)/S times as large as these classical ones. But the model's moments differ in size, and if the real spins do too, no such factor holds.", "The remaining notes are on the crystal's structure and ground state.", "The crystal's relaxation began in space group C2/c with 18 atoms in the primitive cell, and didn't keep that symmetry.", "The magnetic order is undecided, since the lowest states are too close to rank with confidence."]}, "run_times": {"this_property": ["r²SCAN+U+rVV10 single point, 23 runs (spin-polarised): from 13 s (18 atoms, 24 k-points) to 1.9 min (36 atoms, 18 k-points) on 16 vCPUs (Intel Xeon), summing to 21 min.", "UppASD, classical Heisenberg Monte Carlo temperature scan with the model's ground state and spin waves (4 spins and 23 couplings per cell, supercells of some thousands of spins): 25 s on 16 vCPUs (AMD EPYC).", "Together these used 5.7 vCPU-hours."]}}